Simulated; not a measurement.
{"formula": "La2CrC2", "space_group": "P4_2/mnm", "property": "Bader charges", "method": {"name": "r²SCAN, with Bader's analysis of the density", "program": "our DFT code", "known_error": "In our tests on over 100 crystals, our DFT code's and VASP's mean charges of an element differed by 0.01 e in the median, and by about 0.3 e at most, in perchlorates, where our DFT code's match a calculation with all the electrons."}, "notes": ["Sites are numbered by element in the order of the structure's list, and are given only where an element's atoms differ by 0.05 e or more.", "A Bader charge is not an oxidation state: in a salt it's usually smaller, and in an alloy it also counts how the atoms share the space.", "Our own script averages the atoms' charges, and gives any maximum of the density on a bond between two like atoms of a non-metal or metalloid to those atoms.", "Electrons between the atoms, as in an electride, count as an atom's unless the density has a maximum there.", "The remaining notes are on the crystal's structure and ground state.", "r²SCAN puts the magnetic metals Cr, Fe and Co too low in energy beside many of their compounds, so one that has been made can seem unstable, most of all where that element is among its competing phases.", "r²SCAN can give a metal moments that are too large, or that the real one lacks, and can choose the wrong order."], "values": {"mean_charges_e": {"La": 1.18, "Cr": 0.94, "C": -1.65}, "charges_of_unlike_sites_e": {"C1": -1.71, "C2": -1.59}, "mean_basin_volumes_Å3": {"La": 22.2, "Cr": 12.1, "C": 14.3}}, "structure": {"cell": {"a": 5.642, "c": 10.706}, "sites": [["La", "8j", 0.193, 0.193, 0.3445], ["Cr", "4f", 0.1726, 0.1726, 0], ["C", "4c", 0, 0.5, 0], ["C", "4e", 0, 0, 0.1311]], "relaxed_in": "r²SCAN", "starting_structure": "a guess, made by putting other elements into a known structure and scaling its cell"}, "ground_state": {"method": "r²SCAN", "program": "our DFT code", "energy_above_hull_meV_per_atom": 137, "magnetic_order": "ferromagnetic"}, "run_times": {"this_property": ["Our DFT code, r²SCAN single point with Bader charges (20 atoms, 392 k-points, spin-polarised): 55 s on 16 vCPUs (AMD EPYC)."]}}